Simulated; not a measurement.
{"property": "binding of a point defect to a dislocation", "host": "Si", "host_structure": "diamond-cubic", "dislocation": "90° Shockley partial", "burgers_vector": "1/6⟨112⟩, 2.22 Å long", "line": "⟨110⟩", "glide_plane": "{111}", "form": "glide set, with the single-period reconstruction, which in r²SCAN lies 0.06 eV/Å above the lowest form found", "defect": "interstitial Ca", "series": ["Interstitials at the 90° Shockley partial (single period) in Si, by defect", "Interstitial Ca at the dislocations of Si, by dislocation", "Interstitial Ca at the 90° Shockley partial (single period) in diamond-cubic elements, by host"], "definition": "The defect's energy in the perfect crystal less that at its best place found at the core, each over the same cell without it, so that a positive value means attraction. The defect is defined by the atoms added and removed, and may take any shape. The main value has the Fermi level at the middle of each method's own gap, and on each side the charge that HSE06 makes stable there, among those found. The cores' own bands keep their filling.", "cell": "A periodic cell of 576 atoms, 15.4 Å long along the line, has two straight dislocations of opposite sign, joined by a ribbon of intrinsic stacking fault. Each lies 19 Å from the nearest other, and the cell was strained to cancel its mean stress, except along the line. One dislocation takes the defect.", "method": "Plane-wave PAW DFT in our DFT code, at 0 K, with no vibrations or spin–orbit coupling. Every run has a cutoff of 330 eV (the middle of its fade, and below the program's default for many elements) and Gaussian smearing of 0.01 eV. r²SCAN relaxed the structures, at its own lattice. The values in HSE06 and a dielectric-dependent r²SCAN hybrid (8.5% exact exchange, which is 1/ε∞ in r²SCAN) are single points on those. Each supercell's energy follows our DFT code's search for lower electronic states, magnetic ones included. The reference is a perfect supercell of 576 atoms with the same length along the line. Forces are under 0.02 eV/Å, at the k-point (¼, ¼, ¼). Charged cells have Kumagai and Oba's correction, with r²SCAN's static permittivity (a mean of 11.7), and the two cells are aligned by the potential at the atoms farthest from the cores. A charge counts only where our own test finds its carriers bound to the defect, and not spread through the cell or along a core. A carrier that only a hybrid's own relaxation would trap is missed.", "search": "At the core the learned potential PET-MAD made 96 relaxations, from unlike hollows and other places and from random leaps. At each charge of the main search another learned potential relaxed 76 starts. In 152 more in all, the interstitial had changed places with a near atom. DFT relaxed 14 structures: the lowest of those, and at other charges its own lowest. The perfect crystal was searched likewise, with 7 in DFT.", "known_errors": "This kind of calculation missed its small check against measurements. In Si, r²SCAN binds neutral O 44% and neutral B 90% more strongly than measured, and neutral Au 53% more weakly, though measurements average over sites. A weaker check of sites, mostly against images of nitride alloys, passed with 9 of 10: in eight cases in GaN, AlN and diamond (four from one experiment) r²SCAN puts the solute on the observed side of the core, as its size alone would, and in GaN it picks the dislocation that gathers more Al, but not the one that gathers more Mg. Binding energies in other hosts, and the charge levels, are unchecked. In 15 repeats, a cell with 1.8 times the atoms changed r²SCAN's binding by 0.025 eV (3%) on average, and by up to 0.08 eV (20%) for a charged dopant in GaAs. In 5, a longer line changed it by 0.016 eV (1%) on average. In 29 random cases, two searches from different seeds, one twice as wide and neither with exchanges of atoms, gave main values within 0.05 eV in 25. For a vacancy and an interstitial in SiC they differed by 0.6 and 0.7 eV (19 and 66%). In 6 cases the energy at some charge differed by over 0.1 eV, so the other charges and the levels are less sure. On 67 bindings in 14 semiconductors, r²SCAN in VASP differed by 0.024 eV (2%) on average, and at most by 0.18 eV (43%), for Cu in InP. That leaves out five in which VASP ended in another spin state, and those in which it gave no value. In 58 tests of r²SCAN, PBEsol and RPBE on small cells, these settings gave forces within 0.5% of those at 600 eV with the default cores.", "doubts": ["Some of these results are doubtful; see the notes after them."], "charge": {"at_the_core": 2, "in_the_perfect_crystal": 2}, "binding_energy_eV": {"r²SCAN": 2.1, "HSE06": 2.04, "dielectric-dependent r²SCAN hybrid": 2.11}, "agreement": "All find attraction. They span 0.07 eV, or 3% of their mean size.", "by_charge": {"+2": {"r²SCAN at the core": "12 Si at 2.76–3.35 Å, 0.0 μB", "r²SCAN in the perfect crystal": "10 Si at 2.58–2.84 Å, 0.0 μB", "binding_eV": {"r²SCAN": 2.1, "HSE06": 2.04}}, "+1": {"r²SCAN at the core": "12 Si at 2.76–3.36 Å, 1.0 μB", "r²SCAN in the perfect crystal": "10 Si at 2.57–2.84 Å, 1.0 μB", "binding_eV": {"r²SCAN": 2.19, "HSE06": 2.17}}, "0": {"r²SCAN at the core": "10 Si at 2.56–3.13 Å, 0.0 μB, but not stable while the clean core is neutral, so the core itself may hold these carriers", "r²SCAN in the perfect crystal": "8 Si at 2.75–3.09 Å, 0.0 μB, and metastable, as freeing carriers to a band gains 0.30 eV"}, "−2": {"r²SCAN at the core": "leaves electrons in a band", "r²SCAN in the perfect crystal": "not calculated"}}, "charge_levels": {"about": "Transitions between the charges that count, in eV above the perfect crystal's valence edge, so with no shallow, hydrogen-like ones. HSE06 has only the charges that r²SCAN makes stable in or near its gap, at the core or in the crystal. The core's are given only within the window in which the clean core stays neutral, as judged by the clean array's bands and by opening a bond to trap two carriers.", "r²SCAN": {"crystal's_gap": 0.77, "in_the_perfect_crystal": {"+2/+1": 0.57}, "window": [0.08, 0.59], "at_the_core": {"+2/+1": 0.47}, "binding_eV_with_the_Fermi_level_at_the_window's_ends": [2.1, 2.19]}, "HSE06": {"crystal's_gap": 1.15, "in_the_perfect_crystal": {"+2/+1": 0.92}, "window": [0.1, 0.98], "at_the_core": {"+2/+1": 0.8}, "binding_eV_with_the_Fermi_level_at_the_window's_ends": [2.04, 2.17]}}, "by_place": {"about": "r²SCAN's binding at each unlike place that it relaxed, with the charge +2 there and in the perfect crystal.", "columns": ["x from the core's middle (Å)", "y", "the clean site's volume (% over the crystal's)", "nearest atoms", "binding (eV)"], "rows": [[3.0, 1.3, 1.2, "12 Si at 2.76–3.35 Å", 2.1], [0.4, 0.9, 2.0, "11 Si at 2.68–3.30 Å", 1.66], [-0.2, 1.6, 3.9, "11 Si at 2.64–3.25 Å", 1.4], [0.3, -0.8, -0.5, "10 Si at 2.62–3.09 Å", 1.28], [3.2, 1.6, 2.3, "12 Si at 2.60–3.17 Å", 1.2]]}, "structures_in_r²SCAN": {"about": "Of the main states. Atoms are given in Å from the guest, with z along the line, and at the core y normal to {111}. The crystal's nearest neighbours are 2.36 Å apart. An interstitial's clean site is the six nearest atoms of the clean cell. A Löwdin charge depends on its basis, and suits only a comparison of the two places.", "clean_core": {"period_ang": 3.85, "in_7.70_ang_of_line": {"rings_of_3_4_5_or_7_atoms": {"5": 2, "7": 6}, "atoms_without_their_four_usual_neighbours": {}}, "shortest_and_longest_bonds_ang": {"Si–Si": [2.31, 2.45]}, "least_and_greatest_bond_angle_deg": [97, 134]}, "at_the_core": {"ang_from_the_core's_middle": 3.3, "side": "away from the extra half-plane (stretched)", "clean_site's_Voronoi_volume_percent_over_the_crystal's": 1.2, "electron's_potential_energy_at_the_clean_site_over_the_far_atoms'_eV": -0.1, "nearest_atoms": "12 Si at 2.76–3.35 Å", "host_atoms_that_moved_over_0.3_bonds": 2, "Lowdin_charge_e": 1.76, "moment_added_to_the_cell_muB": 0.0, "charge_correction_eV": 0.27, "atoms": ["Ca 0.00 0.00 0.00", "Si 2.59 -0.93 0.12", "Si 2.33 1.53 0.10", "Si -1.51 1.49 -1.84", "Si -2.15 -0.89 -1.60", "Si -0.90 -0.95 2.51", "Si -2.06 -1.90 0.66", "Si -1.21 1.47 2.17", "Si 0.98 2.20 -1.85", "Si 1.48 -1.67 2.17", "Si 1.60 -1.84 -1.98", "Si 1.08 2.28 2.06", "Si -2.50 2.21 0.19", "Si -0.62 -1.84 -3.08"]}, "in_the_perfect_crystal": {"nearest_atoms": "10 Si at 2.58–2.84 Å", "host_atoms_that_moved_over_0.3_bonds": 0, "Lowdin_charge_e": 1.78, "moment_added_to_the_cell_muB": 0.0, "charge_correction_eV": 0.28, "atoms": ["Ca 0.00 0.00 0.00", "Si 1.22 -0.86 2.10", "Si 1.22 -0.86 -2.10", "Si 0.00 2.58 0.00", "Si -2.43 -0.86 0.00", "Si -2.31 1.63 0.00", "Si 1.16 1.63 2.00", "Si 1.16 1.63 -2.00", "Si -1.15 -1.64 2.00", "Si -1.15 -1.64 -2.00", "Si 2.32 -1.64 0.00"]}}, "notes_on_the_results": {"doubts": ["With the guest taken out again, the dislocation relaxed up to 0.42 eV below the clean cell in r²SCAN. In every method such a fall is taken off the binding of each state whose core has changed in that way, which for the main one is 0.42 eV in r²SCAN, 0.43 eV in HSE06 and 0.43 eV in the dielectric-dependent r²SCAN hybrid. A state that is only about halfway there is unsure by the whole fall, and a level includes any difference between its two charges' falls."]}, "run_times": ["r²SCAN relaxation of the host alone in the dipole's cell, with a search for lower electronic states, in our DFT code (576 atoms): 340 s on 32 vCPUs (AMD EPYC).", "a search of a defect's sites and shapes, with the learned potential PET-MAD, 2 runs (576 atoms): 355 to 1,108 s each on 16 vCPUs (AMD EPYC).", "r²SCAN relaxation of the defect in the dipole's cell, with a search for lower electronic states, in our DFT code, 14 runs (577 atoms): 25 to 137 s each on one H100.", "relaxations with a learned potential, and not DFT, 12 runs (577 atoms): 4 to 22 s each on one shared H100.", "r²SCAN relaxation of the host after the guest has left, in the dipole's cell, with a search for lower electronic states, in our DFT code, 3 runs (576 atoms): 25 s each on one H100.", "HSE06 single point of the defect in the dipole's cell, with a search for lower electronic states, in our DFT code, 3 runs (577 atoms): 48 to 53 s each on one H100.", "HSE06 single point of the host alone in the dipole's cell, with a search for lower electronic states, in our DFT code (576 atoms): 47 s on one H200.", "HSE06 single point of the host after the guest has left, in the dipole's cell, with a search for lower electronic states, in our DFT code (576 atoms): 46 s on one H100.", "r²SCAN relaxation of carriers that the clean core traps, in the dipole's cell, with a search for lower electronic states, in our DFT code, 2 runs (576 atoms): 328 to 1,663 s each on 32 vCPUs (AMD EPYC).", "dielectric-dependent r²SCAN hybrid single point of the defect in the dipole's cell, with a search for lower electronic states, in our DFT code (577 atoms): 63 s on one H100.", "dielectric-dependent r²SCAN hybrid single point of the host alone in the dipole's cell, with a search for lower electronic states, in our DFT code (576 atoms): 59 s on one H200.", "dielectric-dependent r²SCAN hybrid single point of the host after the guest has left, in the dipole's cell, with a search for lower electronic states, in our DFT code (576 atoms): 61 s on one H100.", "r²SCAN relaxation of the host alone in the perfect supercell, with a search for lower electronic states, in our DFT code (576 atoms): 321 s on 32 vCPUs (AMD EPYC).", "r²SCAN relaxation of the defect in the perfect supercell, with a search for lower electronic states, in our DFT code, 7 runs (577 atoms): 25 to 145 s each on one H100.", "HSE06 single point of the defect in the perfect supercell, with a search for lower electronic states, in our DFT code, 3 runs (577 atoms): 47 to 63 s each on one H100.", "HSE06 single point of the host alone in the perfect supercell, with a search for lower electronic states, in our DFT code (576 atoms): 47 s on one H100.", "dielectric-dependent r²SCAN hybrid single point of the defect in the perfect supercell, with a search for lower electronic states, in our DFT code (577 atoms): 62 s on one H100.", "dielectric-dependent r²SCAN hybrid single point of the host alone in the perfect supercell, with a search for lower electronic states, in our DFT code (576 atoms): 56 s on one H200."]}